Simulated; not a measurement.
{"formula": "HfTaMoIr", "space_group": "F-43m", "property": "optical response and colour of a metal", "method": {"name": "r²SCAN", "program": "dft", "known_error": "In our tests on 21 metals, its reflectance near 633 nm missed the measured one by 4 percentage points in the median, but by 19 to 28 in copper, TiN and AuAl₂, and in an earlier test by 38 in VN."}, "notes": ["The spectrum is that of independent particles, without local fields or spin–orbit coupling. The free electrons' damping isn't calculated, but taken as 0.1 eV. The transitions between bands are smeared by 0.1 eV, and their lifetimes, which would smooth peaks and dips, are left out.", "A reflectance is a flat surface's at normal incidence, and the colour is that of its mirror reflection in daylight. They and ε are means over polarisations. The film is free-standing and has that mean ε, and the sunlight is AM1.5G. The sphere is far smaller than the wavelength, and a value for a range is a mean over photon energy. The dip is the lowest clear local minimum from 390 to 750 nm, and its place is only rough.", "The lowest plasmon is taken as the first energy at which ε₁ rises through zero with an ε₂ under 2, or under 5 if that zero is sharp. The strongest peak of energy loss can lie far higher. Over 8 eV ε₁ often grazes zero, so the plasmon can be many eV wide, and another zero could have counted. Its energy hasn't been tested against measurement."], "values": {"unscreened_plasma_energy_of_free_electrons_eV": 3.14, "lowest_plasmon_eV": 15.1, "interband_onset_eV": null, "reflectance_percent": {"450 nm": 62, "550 nm": 52, "633 nm": 56, "650 nm": 57}, "permittivity_at_633_nm": {"ε1": 9.2, "ε2": 30}, "dip_in_reflectance": {"wavelength_nm": 550, "reflectance_percent": 52}, "interband_ε2": {"0.5 eV": 36, "0.75 eV": 32, "1 eV": 36, "1.25 eV": 27, "1.5 eV": 28, "2 eV": 28, "3 eV": 30, "5 eV": 12}, "colour_CIELAB": {"L*": 78, "a*": 4, "b*": -6, "C*": 7}, "sunlight_absorbed_by_an_opaque_piece_percent": 43, "daylight_through_a_10_nm_film_percent": 16, "absorption_of_a_small_sphere_in_water_um2_per_um3": {"400 to 700 nm": 7.2, "700 to 1350 nm": 3.1}, "mean_interband_ε2_from_800_to_2500_nm": 31}, "structure": {"cell": {"a": 6.453}, "sites": [["Hf", "4a", 0, 0, 0], ["Ta", "4b", 0.5, 0.5, 0.5], ["Mo", "4c", 0.25, 0.25, 0.25], ["Ir", "4d", 0.75, 0.75, 0.75]], "relaxed_in": "r²SCAN", "starting_structure": "a calculated one from the Alexandria database"}, "ground_state": {"method": "r²SCAN", "program": "dft", "energy_above_hull_meV_per_atom": 23, "magnetic_order": "none"}, "notes_on_the_results": {"notes": ["The mean ε₁ first rises through zero at 0.59 eV, but with an ε₂ of 30 that is too damped to count as a plasmon. The lowest zero that is sharp, or has little loss, is the plasmon at 15.10 eV.", "Up to 8 eV, the mean ε₂ of the transitions between bands has local peaks of 39 at 0.9 eV, 36 at 1.8 eV and 38 at 2.7 eV. It is already over 1 at 0.3 eV, the lowest energy that is looked at, so no onset is given. A clear window, in which it stays under 1 just above the plasmon, is looked for only where the plasmon lies under 5 eV.", "The absorption of a small sphere of it in water has no strong, clear peak between 0.5 and 5 eV, but rises to 45 μm² per μm³ by 5 eV. The sphere's plasmon needs ε₁ near −3.5 and a small ε₂."]}, "run_times": {"this_property": ["r²SCAN single point with independent-particle optics (4 atoms, 1,024 k-points, 77 bands, k·p interpolation between the k-points): 29 s on 4 vCPUs (AMD EPYC)."]}}